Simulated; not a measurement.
{"formula": "ThRhSn", "space_group": "P-62m", "property": "electron–phonon coupling and superconductivity", "method": {"name": "Harmonic phonons and their coupling to the electrons by linear response in PBEsol, with spin–orbit coupling, and then the isotropic Eliashberg equations, with an assumed μ* of 0.13, the conventional value (arXiv:cond-mat/9604124), which we take at the phonons' root mean square energy", "program": "dft", "known_error": "In our tests on 11 heavy superconductors it gave 0.4 to 3.4 times the measured transition temperatures, and typically 0.8 times."}, "notes": ["The mesh of phonons stands for a supercell 12 Å wide. The electrons' smearing of 0.4 eV, with which the phonons were calculated, can hide a weak charge-density wave. For the sums over the Fermi surface, the phonons and their coupling were interpolated onto a much denser mesh.", "A transition temperature of zero means that none was found down to 0.1 K.", "It's in PBEsol since we don't run r²SCAN's linear response with spin–orbit coupling."], "caution": "Some of these results are doubtful; see the notes after them.", "structure": {"cell": {"a": 7.548, "c": 4.117}, "sites": [["Th", "3f", 0.4134, 0, 0], ["Rh", "1a", 0, 0, 0], ["Rh", "2d", "1/3", "2/3", 0.5], ["Sn", "3g", 0.7507, 0, 0.5]], "relaxed_in": "r²SCAN", "starting_structure": "a calculated one from the Materials Project"}, "values": {"electron_phonon_coupling_lambda": 0.16, "lambda_by_the_element_that_moves": {"Th": 0.08, "Rh": 0.05, "Sn": 0.04}, "three_lowest_branches_share_of_lambda_percent": 32, "most_strongly_coupled_share_of_the_zone_that_gives_half_of_lambda_percent": 32, "superconducting_temperature_K": 0.0, "superconducting_temperature_at_other_mu_star_K": {"0.10": 0, "0.16": 0}, "superconducting_temperature_anisotropic_K": 0.0, "sommerfeld_coefficient_with_phonon_enhancement_mJ_per_K2_per_mol_of_formula_units": 1.9, "states_of_both_spins_at_fermi_level_per_eV_per_atom": 0.23, "plasma_energy_eV": 2.1, "root_mean_square_fermi_speed_1e6_m_per_s": 0.39, "coupling_weighted_logarithmic_mean_phonon_energy_meV": 10, "coupling_weighted_root_mean_square_phonon_energy_meV": 12, "lambda_times_mean_square_phonon_energy_meV2": 22, "phonon_energy_below_which_half_of_lambda_lies_meV": 10, "highest_phonon_energy_meV": 26}, "ground_state": {"method": "r²SCAN", "program": "dft", "energy_above_hull_meV_per_atom": 0, "magnetic_order": "none"}, "notes_on_the_results": {"notes": ["The values aren't for the structure given, but for the one to which it relaxes again in PBEsol without spin–orbit coupling, where its volume is 2.9% smaller.", "With an eighth of the points on the mesh for the Fermi surface, λ comes out 4% lower. The full mesh's density of states is within 3% of the converged one. The phonons' own mesh wasn't refined. At q = (0, 0, 0.5) and q = (0.5, 0, 0.5) in the reciprocal axes of the cell that is given, where a distortion would double the primitive cell, the phonons are merely interpolated, so an instability there could be missed."]}, "run_times": {"this_property": ["PBEsol single point, 2 runs (9 atoms): 7 s (54 k-points) and 34 s (588 k-points) on 4 vCPUs (Intel Xeon).", "PBEsol relaxation (9 atoms, 225 k-points, 5 steps): 32 s on 4 vCPUs (Intel Xeon).", "PBEsol+SOC DFPT electron–phonon coupling with its ground state, Boltzmann resistivity and Eliashberg equations (9 atoms, 324 k-points, 12-point q-mesh, 6,144-point fine k- and q-mesh): 40 min on 60 vCPUs (Intel Xeon).", "Together these used 40 vCPU-hours."]}}